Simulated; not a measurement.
{"formula": "Na3Bi2Cl9", "space_group": "P321", "property": "electric field gradients and quadrupole couplings", "method": {"name": "r²SCAN+rVV10", "program": "dft", "known_error": "In our tests on 74 crystals, 83 quadrupole couplings of various elements lay typically 10% from the measured ones, and within 25% four times in five, though small ones can be far off."}, "notes": ["The gradients are for atoms at rest. Vzz is the tensor's principal value of largest size. A coupling is the size of eQVzz/h, for the isotope's tabulated quadrupole moment Q (Stone, IAEA, INDC(NDS)-0833, 2021, and for Bi arXiv:2503.19488). A site's number counts its element's sites in the structure's order. The gradients are calculated with harder PAW data than usual, which can change the gradients at elements other than Bi by about a tenth.", "Spin–orbit coupling is left out, which can move the gradients at and beside Bi. In our tests it moved some heavy elements' by next to nothing, and Bi's in Bi₂Se₃ by over half.", "The remaining notes are on the crystal's structure and ground state.", "Without spin–orbit coupling, the gap in r²SCAN+rVV10 of a compound of Pb, Bi or Po can be far wider than the real one, as it is in PbTe and Bi₂Te₃.", "With spin–orbit coupling a gap in r²SCAN+rVV10 is usually too narrow, so it needn't be nearer the real one than the gap without."], "values": {"sites": {"Na1": {"Vzz_1e21_V_per_m2": 1.81, "asymmetry": 0.0, "isotope": "23Na", "quadrupole_coupling_size_MHz": 4.54, "highest_NQR_line_MHz": 2.27}, "Na2": {"Vzz_1e21_V_per_m2": 0.156, "asymmetry": 0.0, "isotope": "23Na", "quadrupole_coupling_size_MHz": 0.392, "highest_NQR_line_MHz": 0.196}, "Bi": {"Vzz_1e21_V_per_m2": -7.13, "asymmetry": 0.0, "Vzz_axis": "along c", "isotope": "209Bi", "quadrupole_coupling_size_MHz": 72.7, "highest_NQR_line_MHz": 12.1}, "Cl1": {"Vzz_1e21_V_per_m2": 9.75, "asymmetry": 0.6, "isotope": "35Cl", "quadrupole_coupling_size_MHz": 19.3, "highest_NQR_line_MHz": 10.2}, "Cl2": {"Vzz_1e21_V_per_m2": 11.5, "asymmetry": 0.09, "isotope": "35Cl", "quadrupole_coupling_size_MHz": 22.8, "highest_NQR_line_MHz": 11.4}}}, "structure": {"cell": {"a": 7.028, "c": 9.875}, "sites": [["Na", "1a", 0, 0, 0], ["Na", "2d", "1/3", "2/3", 0.4445], ["Bi", "2d", "1/3", "2/3", 0.825], ["Cl", "3e", 0.3666, 0, 0], ["Cl", "6g", 0.0441, 0.6896, 0.6716]], "relaxed_in": "r²SCAN+rVV10", "starting_structure": "a guess, made by putting other elements into another crystal's structure, and relaxing or resizing it with learned potentials"}, "ground_state": {"method": "r²SCAN+rVV10", "program": "dft", "energy_above_hull_meV_per_atom": 74, "magnetic_order": "none"}, "notes_on_the_results": {"notes": ["By Löwdin's projections, Bi's p orbital along the axis of Vzz holds 0.63 electrons, and the two across it 0.60 each on average. These counts move charge from anions to cations, so they compare only between sites with like neighbours, and to about 0.03 electron. In our tests an imbalance of under 0.2 electron followed the gradient poorly."]}, "run_times": {"this_property": ["r²SCAN+rVV10 single point with electric field gradients (14 atoms, 108 k-points, 800 eV cutoff): 40 s on 4 vCPUs (AMD EPYC).", "r²SCAN+rVV10 single point (14 atoms, 108 k-points): 17 s on 4 vCPUs (AMD EPYC).", "Together these used 3.8 vCPU-minutes."]}}